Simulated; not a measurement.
{"formula": "CaFeOSe", "space_group": "Pnma", "property": "surface energy and band edges", "of": {"face": "(1 0 0)", "termination": "Fe, with O at 0.51 Å beneath it as cut"}, "method": {"name": "r²SCAN on a slab, with HSE06 for the band edges that are marked so", "program": "dft"}, "notes": ["The cut breaks 7.8 Ca–Se (2.93 to 2.98 Å) and 3.9 Fe–O (1.90 Å) bonds per nm², for the two new faces together.", "The slab is bare and stoichiometric. A learned potential (PET-OMat) chose its cut and starting positions, from which r²SCAN relaxed it, with its middle held.", "The remaining notes are on the crystal's structure and ground state.", "r²SCAN can choose the wrong magnetic order, or give one to a crystal that really has none.", "r²SCAN puts the magnetic metals Cr, Fe and Co too low in energy beside many of their compounds, so this crystal's energy above the hull may be too high."], "caution": "Some of these results are doubtful; see the notes after them.", "values": {"surface_energy_J_per_m2": null, "ionisation_energy_eV": null, "electron_affinity_eV": null}, "structure": {"cell": {"a": 5.897, "b": 3.91, "c": 13.034}, "sites": [["Ca", "4c", 0.2467, 0.25, 0.0818], ["Fe", "4c", 0.1137, 0.25, 0.7928], ["O", "4c", 0.2995, 0.25, 0.6751], ["Se", "4c", 0.2432, 0.25, 0.4029]], "relaxed_in": "r²SCAN", "starting_structure": "a calculated one from the Materials Project", "slab": {"atoms": 48, "thickness_A": 17.7, "surface_cell": {"a": 3.91, "b": 13.03, "gamma": 90.0}}}, "ground_state": {"method": "r²SCAN", "program": "dft", "energy_above_hull_meV_per_atom": 45, "magnetic_order": "antiferromagnetic"}, "notes_on_the_results": {"notes": ["The slab, or the cell that it's set against, may not have kept the crystal's state of spins and orbitals, since the slab has under a quarter of that cell's gap. So its figures are unreliable, and none is given as a value.", "The remaining notes are on the crystal's structure and ground state.", "Without a U, the gap in r²SCAN of a compound with moments on an open d shell can be several times too narrow."], "on_the_method": {"known_error": "None applies, since it gives no value."}}, "run_times": {"this_property": ["The learned potential PET-OMat, first guess at the structure, which DFT may not use (16 atoms): 14 s on 4 vCPUs (AMD EPYC).", "The learned potential PET-OMat, screening and relaxations of candidate slabs, 3 runs (at most 96 atoms): from 39 s (1 face) to 7.0 min (12 faces) on 16 vCPUs (AMD EPYC), summing to 8.7 min.", "r²SCAN relaxation in a fixed cell, 9 runs (spin-polarised, cell with vacuum): from 22 s (16 atoms, 15 k-points, 6 steps) to 3.3 min (96 atoms, 3 k-points, 6 steps) on 16 vCPUs, summing to 16 min.", "r²SCAN single point, 14 runs (spin-polarised): from 16 s (16 atoms, 40 k-points, cell with vacuum) to 3.9 min (48 atoms, 70 k-points, cell with vacuum) on 16 vCPUs, summing to 19 min.", "r²SCAN single point, 2 runs (16 atoms, spin-polarised): 22 s (15 k-points, cell with vacuum) and 45 s (72 k-points) on 4 vCPUs (AMD EPYC).", "r²SCAN single point with band energies, 4 runs (spin-polarised, cell with vacuum): from 2.3 min (32 atoms, 40 k-points, bands at 33 k-points) to 13 min (96 atoms, 8 k-points, bands at 18 k-points) on 16 vCPUs (AMD EPYC), summing to 23 min.", "r²SCAN single point with band energies (16 atoms, 24 k-points, bands at 1 k-point, spin-polarised): 21 s on 4 vCPUs (AMD EPYC).", "HSE06 single point with band energies (16 atoms, 24 k-points, bands at 2 k-points, spin-polarised): 69 s on 16 vCPUs (AMD EPYC).", "HSE06 single point, 4 runs (spin-polarised, cell with vacuum): from 75 s (16 atoms, 15 k-points) to 7.7 min (64 atoms, 3 k-points) on 16 vCPUs (AMD EPYC), summing to 20 min.", "Together these used 24 vCPU-hours.", "These runs were for 4 cuts of its faces together."]}}